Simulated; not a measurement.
{"formula": "NiSe2", "space_group": "Pa-3", "property": "relaxed structure and ground state", "method": {"name": "PBEsol", "program": "VASP 6.6.1", "in_general": "The crystal is relaxed with density functional theory in VASP, a plane-wave PAW code, using PBEsol, a GGA functional, with spin. DFT starts from a learned potential's guess (PET-MAD or PET-OMat) where that lies near the starting structure, and from the starting structure too where the guess goes far. A few collinear magnetic orders are tried wherever a moment survives, and the relaxation keeps the starting symmetry unless such an order lowers it. All this is at 0 K, for perfectly ordered crystals, without zero-point energy, spin–orbit coupling, a Hubbard U or long-range dispersion forces. VASP gives the energies, forces and stresses, and our own optimiser moves the atoms and the cell, with the stress corrected for the finite cutoff."}, "values": {"volume_Å3_per_atom": 16.5, "density_g_per_cm3": 7.27, "formation_energy_eV_per_atom": -0.306, "band_gap_eV": 0.0, "magnetic_order": "none"}, "structure": {"cell": {"a": 5.828}, "sites": [["Ni", "4a", 0, 0, 0], ["Se", "8c", 0.3734, 0.3734, 0.3734]], "relaxed_in": "PBEsol", "starting_structure": "a measured one from the Crystallography Open Database", "before_relaxation": {"space_group": "Pa-3", "cell": {"a": 5.961}, "sites": [["Ni", "4a", 0, 0, 0], ["Se", "8c", 0.38, 0.38, 0.38]]}}, "measured": ["Measured at an unlisted temperature: a = 5.961 Å (Adachi et al., Journal of the Physical Society of Japan 26, 631, 1969; COD 1537617). The relaxed volume is 6.5% smaller. In the measured cell, the relaxed fractional coordinates put every atom within 0.07 Å of its measured place. One Se atom's nearest Se in the measured crystal lies at 2.48 Å, and in the relaxed one those two lie 2.56 Å apart. Either the calculation or the measurement may be at fault, since published coordinates are often much less sure than the cell."], "notes_on_the_results": {"notes": ["Relaxed NiSe₂: space group Pa-3, 12 atoms in the primitive cell, 16.50 Å³ per atom, 7.27 g/cm³", "Neighbours: Ni has 6 Se at 2.41 Å [NiSe₆ octahedron, angles 85 to 95°]. Se has 3 Ni at 2.41 Å and 1 Se at 2.56 Å.", "Formation energy: −0.306 eV per atom, from ferromagnetic fcc Ni (space group Fm-3m) and trigonal Se (space group P3_121).", "Magnetism: no moments. No lower state came from starting with parallel spins.", "Band gap (PBEsol): none, so it is a metal. The density of states at the Fermi level, averaged over about 0.1 eV, is 0.48 per eV per atom."]}, "run_times": {"this_calculation": ["VASP, PBEsol single point, 4 runs (12 atoms): from 43 s (3×3×3 k-mesh, spin-polarised, light settings) to 82 s (128 k-points, spin-polarised, light settings) on 16 vCPUs (AMD EPYC), summing to 4.0 min.", "The learned potential PET-OMat, finite-difference Hessian to precondition DFT's relaxation (12 atoms): 12 s on 4 vCPUs (AMD EPYC).", "VASP, PBEsol relaxation (12 atoms, 5×5×5 k-mesh, 4 steps): 1.9 min on 16 vCPUs (AMD EPYC).", "VASP, PBEsol single point with band energies (12 atoms, 250 k-points, bands at 65 k-points): 2.0 min on 16 vCPUs (AMD EPYC).", "Together these used 2.1 vCPU-hours."]}}